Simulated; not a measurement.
{"subject": "A step of wet etching: the Ge–H bond of GeH(SiH₃)₂–H, attacked in water by NH₂O⁻, with 3 further water molecules", "context": "The cluster is a free molecule that stands for one site of SiGe, with no lattice to hold it. The etchant is met in alkalis with hydroxylamine. Clusters and etchants are crossed systematically, so this needn't be a workable etch, and one step's rate isn't a film's etch rate.", "cluster_smiles": "[SiH3][GeH:1]([SiH3])[H:2]", "etchant_smiles": "[O-:3]N", "numbered_atoms": "1 is the centre, 2 leaves it, and 3 or an atom like it attacks. Protons on N, O, S and halogens are free to move, so the names are of the starting forms.", "total_charge": -1, "method": {"search": "A learned potential (OrbMol-v2), with a correction for the solvent that we fitted to DFT, searched at random for the complexes, intermediates and saddles, with protons passing directly or by way of the other molecules. It kept only paths on which the named etchant breaks the named bond, though a water may bind the centre too, and which leave the cluster's other bonds whole. So an attack by another of the molecules, on another bond or on a capping group may be faster. Most of that search ran on a quicker network that we taught to copy the potential, which then refined the lowest. All structures are closed shells, so no path by way of radicals, or of the solid's own electrons and holes, was searched.", "structures_and_vibrations": "B3LYP-D4 in PySCF, in a C-PCM continuum of water with SMD's radii (but at least 2 Å for metals), then converged the lowest candidates, followed each saddle downhill to both its ends by relaxations in short steps, and gave the vibrations, by differences of its forces. Its basis is def2-SVP on H to F, and def2-TZVP on heavier atoms without the main groups' f functions, with diffuse functions on N, chalcogens and halogens. Every structure, vibration and energy here is from DFT or beyond. ", "energies": "Final energies are single points by PySCF, in the def2-TZVPD basis with density fitting, in SMD's continuum of water at 25 °C, with SMD18's radii for Br and I and at least 2 Å for each metal. Elements past Kr have def2's scalar-relativistic core potentials, and there is no other relativity, no spin–orbit coupling and no counterpoise correction. The second continuum is C-PCM, with 1.2 times the van der Waals radii (1.32 Å for H, and at least 2.4 Å for metals) and no surface tensions. The values in a vacuum are on the same structures. There most ions with two or more negative charges don't bind their last electrons, which only the basis holds in. CCSD(T) is a composite estimate of its basis limit in a vacuum, with ωB97M-V's solvation energy added: Hartree–Fock in quadruple zeta, MP2's correlation extrapolated from triple and quadruple zeta (both by PySCF), and Psi4's DLPNO-CCSD(T) less its local MP2 in triple zeta, with its normal cut-offs, but for a tight one on pairs and looser ones on triples. The bases are jun-cc-pV(n+d)Z for H, B to F and Al to Cl, cc-pwCVnZ for the d block, and aug-cc-pwCVnZ less its highest diffuse shell for the heavier p block, with core potentials from Cu on. The d block's outer cores and the heavier p block's d shells are correlated, and other cores are frozen. On 14 small reactions of ours, the local approximation was 0.014 eV (0.6% of their mean size) from canonical CCSD(T) on average, and at most 0.04 eV (3%), and bound every complex a little too weakly.", "charges_and_bond_orders": "Charges, Wiberg's bond orders (both in intrinsic atomic orbitals) and frontier levels are ωB97M-V's in SMD. Atoms are numbered by their lines in that point's own structure, and angles are in degrees.", "free_energies": "A free energy adds to each method's energy the zero-point and thermal terms of a rigid rotor and harmonic oscillator, with Grimme's free-rotor entropy for soft modes, at 1 mol/L. Each state is the lowest arrangement that was found for it, with no symmetry number or entropy of conformers, so values are for one bond. Changes of conformer and of hydrogen bonds, the moves of protons away from an intermediate's centre or within the reactants' and products' complexes, and a metal's uptake of water are all taken to be fast.", "barriers_and_rates": "The barrier is the largest rise in free energy along the path, from the separate reactants, their complex, or any intermediate that is reached before that rise's top. B3LYP-D4, with estimated thermal terms, judges which minima off the path are so reached. But where such a minimum seemed deep enough to raise the barrier, and its way in lay within about 30 kJ/mol of that top, ωB97M-V at 25 °C settles it for all methods. Every method's barrier is along the path that is lowest by ωB97M-V, which needn't be its own lowest. Rates are Eyring's, with no tunnelling or recrossing. The continuum is that of pure water at 25 °C at every temperature, which is a rough stand-in for a hot or concentrated bath, and its own entropy is counted in the energy. Bringing molecules together costs a gas's entropy here, so a barrier from the separate reactants probably grows too fast with temperature, by roughly 15 kJ/mol in 100 K, and these rates give no reliable activation energy."}, "known_errors": "These calculations missed their check against measurements, in every method. On 31 measured rates of molecules in water, ωB97M-V's barriers are 13 kJ/mol (17%) off on average, which is over a hundredfold in rate. It orders 49 of 53 clearly different pairs of molecules' rates rightly, but its differences are about as far off as the measured ones are large. Against 19 etch rates of Si, Ge and their compounds, each taken as one site's barrier, it's 27 kJ/mol (30%) off, and orders only 16 of 21 clear pairs rightly, so it doesn't predict selectivities. Its 22 activation energies are 30 kJ/mol (51%) too low on average. No molecule tested an oxidation, fluoride's attack on Si, or any bond of Si or Ge but Si–O, and nothing tested HfO₂, ZrO₂, a low-k film or any III–V compound but AlN. For bonds of Ge, ωB97M-V rightly makes SiGe slower than Si in TMAH, but with a barrier 40 kJ/mol (46%) too high. That of Ge in H₂O₂ is 57 (83%) too high, which wrongly makes it slower than Si there, though it really etches far faster. In our own tests, three new searches in place of the one, with an earlier and less thorough way of following them up, moved 102 barriers by 4 kJ/mol (6%) on average, 13 of them by over 10, and by at most 26. Converging and vibrating the structures again in a triple-zeta basis on every atom moved 21 smaller cases' barriers by 1.2 kJ/mol (1.4%) on average, and by at most 4. The forces leave out the grid's response. Adding it, on a finer grid, moved 34 structures' free energies by 0.3 kJ/mol on average (0.4% of a typical barrier), and by at most 3.", "separate_reactants": {"about": "The zero of every level is the cluster alone at 1 mol/L, and the etchant together with its waters at 1 mol/L, each in the continuum. The etchant's waters are arranged as in a further search, for forms with fewer hydrogen bonds, whose softer vibrations lower the free energy. ", "cluster": {"centre": "Ge2", "centre's_charge": 0.05, "centre's_neighbours": [{"atoms": "Ge2–H7", "group": "H, which leaves", "length_ang": 1.545, "bond_order": 0.97, "charge": -0.07}, {"atoms": "Ge2–Si1", "group": "SiH₃", "length_ang": 2.391, "bond_order": 1.0, "charge": 0.44, "angle_from_the_leaving_atom": 109}, {"atoms": "Ge2–Si3", "group": "SiH₃", "length_ang": 2.391, "bond_order": 1.0, "charge": 0.44, "angle_from_the_leaving_atom": 109}, {"atoms": "Ge2–H8", "group": "H", "length_ang": 1.545, "bond_order": 0.97, "charge": -0.07, "angle_from_the_leaving_atom": 107}], "highest_filled_eV": -9.633, "lowest_empty_eV": 1.108}, "etchant_with_its_waters": {"molecules": "H₂NO⁻ + 3 H₂O", "highest_filled_eV": -8.154, "imaginary_modes_counted_as_real_per_cm": ["20i"]}}, "mechanism": "direct: no adduct of the new group was found to lie on the path", "lowest_path_found": [{"point": "the reactants' complex", "molecules": "GeSi₂H₈ + H₂NO⁻ + 3 H₂O", "free_energy_at_25_C_kJ_per_mol": {"ωB97M-V": 35.5, "PBE0-D3(BJ)": 34.4, "r²SCAN-D4": 34.0, "LC-ωPBE-D3(BJ)": 35.6, "ωB97M-V in C-PCM": 48.2}, "energy_without_thermal_terms_by_ωB97M-V_kJ_per_mol": -29.2, "centre": "Ge2", "centre's_charge": 0.05, "centre's_neighbours": [{"atoms": "Ge2–H4", "group": "H, which leaves", "length_ang": 1.543, "bond_order": 0.96, "charge": -0.07}, {"atoms": "Ge2–Si1", "group": "SiH₃", "length_ang": 2.39, "bond_order": 1.0, "charge": 0.43, "angle_from_the_leaving_atom": 111}, {"atoms": "Ge2–Si3", "group": "SiH₃", "length_ang": 2.394, "bond_order": 1.0, "charge": 0.43, "angle_from_the_leaving_atom": 110}, {"atoms": "Ge2–H13", "group": "H", "length_ang": 1.547, "bond_order": 0.96, "charge": -0.07, "angle_from_the_leaving_atom": 107}]}, {"point": "saddle 1", "what": "Between the two ends of its descents, Ge2–O5 forms, Ge2–H4 breaks, H22 moves from O8 to O9 and H24 moves from O9 to H4.", "unstable_mode_per_cm": "822i", "that_mode_mostly_changes": ["O9–H24", "H4–H24"], "free_energy_at_25_C_kJ_per_mol": {"ωB97M-V": 130.5, "PBE0-D3(BJ)": 130.3, "r²SCAN-D4": 119.2, "LC-ωPBE-D3(BJ)": 137.6, "ωB97M-V in C-PCM": 129.2}, "energy_without_thermal_terms_by_ωB97M-V_kJ_per_mol": 76.3, "centre": "Ge2", "centre's_charge": 0.4, "centre's_neighbours": [{"atoms": "Ge2–H4", "group": "H₂, which leaves", "length_ang": 2.241, "bond_order": 0.15, "charge": -0.29}, {"atoms": "Ge2–Si1", "group": "SiH₃", "length_ang": 2.39, "bond_order": 0.97, "charge": 0.42, "angle_from_the_leaving_atom": 78}, {"atoms": "Ge2–Si3", "group": "SiH₃", "length_ang": 2.389, "bond_order": 0.97, "charge": 0.43, "angle_from_the_leaving_atom": 81}, {"atoms": "Ge2–O5", "group": "O(N)", "length_ang": 1.918, "bond_order": 0.56, "charge": -0.63, "hydrogen_bonds_accepted": 1, "angle_from_the_leaving_atom": 175}, {"atoms": "Ge2–H13", "group": "H", "length_ang": 1.537, "bond_order": 0.94, "charge": -0.09, "angle_from_the_leaving_atom": 80}], "other_changing_bonds": [{"atoms": "H4–H24", "length_ang": 0.95, "bond_order": 0.56}, {"atoms": "O9–H24", "length_ang": 1.344, "bond_order": 0.33}]}, {"point": "the products' complex", "molecules": "GeSi₂H₁₀NO₂⁻ + H₂ + 2 H₂O", "free_energy_at_25_C_kJ_per_mol": {"ωB97M-V": 34.0, "PBE0-D3(BJ)": 45.0, "r²SCAN-D4": 32.6, "LC-ωPBE-D3(BJ)": 45.0, "ωB97M-V in C-PCM": 36.3}, "energy_without_thermal_terms_by_ωB97M-V_kJ_per_mol": -11.2, "centre": "Ge2", "centre's_charge": 0.51, "centre's_neighbours": [{"atoms": "Ge2–H4", "group": "H₂, which leaves", "length_ang": 4.29, "bond_order": 0, "charge": 0.01}, {"atoms": "Ge2–Si1", "group": "SiH₃", "length_ang": 2.397, "bond_order": 0.95, "charge": 0.39}, {"atoms": "Ge2–Si3", "group": "SiH₃", "length_ang": 2.388, "bond_order": 0.96, "charge": 0.4}, {"atoms": "Ge2–O5", "group": "O(N)", "length_ang": 2.204, "bond_order": 0.31, "charge": -0.65, "hydrogen_bonds_accepted": 1}, {"atoms": "Ge2–O7", "group": "OH", "length_ang": 1.96, "bond_order": 0.53, "charge": -0.98, "hydrogen_bonds_accepted": 0}, {"atoms": "Ge2–H13", "group": "H", "length_ang": 1.546, "bond_order": 0.92, "charge": -0.11}]}], "barrier": {"at_25_C_kJ_per_mol": {"ωB97M-V": 130.5, "PBE0-D3(BJ)": 130.3, "r²SCAN-D4": 119.2, "LC-ωPBE-D3(BJ)": 137.6, "ωB97M-V in C-PCM": 129.2}, "range_over_the_methods_kJ_per_mol": 18.4, "that_range_as_percent_of_ωB97M-V's_barrier": 14, "by_ωB97M-V_it_runs": "from the separate reactants to saddle 1", "its_parts_by_ωB97M-V_kJ_per_mol": {"energy_in_a_vacuum": 35.3, "the_continuum": 41.0, "zero_point_energy": -1.9, "thermal_enthalpy": -1.1, "minus_T_times_entropy": 57.2}, "the_same_rise_by_the_structures'_B3LYP-D4_kJ_per_mol": 134.9}, "rates": [{"celsius": 25, "barrier_by_ωB97M-V_kJ_per_mol": 130.5, "log10_of_the_rate_per_second_with_1_mol_per_L_of_etchant": {"ωB97M-V": -10.1, "PBE0-D3(BJ)": -10.0, "r²SCAN-D4": -8.1, "LC-ωPBE-D3(BJ)": -11.3, "ωB97M-V in C-PCM": -9.8}, "log10_of_the_dilute_rate_constant_from_the_separate_reactants_by_ωB97M-V_L_per_mol_s": -10.1}, {"celsius": 80, "barrier_by_ωB97M-V_kJ_per_mol": 140.8, "log10_of_the_rate_per_second_with_1_mol_per_L_of_etchant": {"ωB97M-V": -8.0, "PBE0-D3(BJ)": -7.9, "r²SCAN-D4": -6.3, "LC-ωPBE-D3(BJ)": -9.0, "ωB97M-V in C-PCM": -7.8}}], "net_reaction": {"about": "That bond's reaction with the neutral reagent, between separate molecules in the continuum with no explicit water, each at 1 mol/L but for water, which is pure. Against eight measured equilibria, ωB97M-V's net reactions are 28 kJ/mol (109%) too favourable for the four in which HF replaces a borate's OH, and 6 (47%) off on average for the rest.", "smiles": "NO + [SiH3][GeH2][SiH3] >> N[O][GeH]([SiH3])[SiH3] + [H][H]", "free_energy_at_25_C_kJ_per_mol": {"ωB97M-V": 15.7, "PBE0-D3(BJ)": 22.5, "r²SCAN-D4": 10.3, "LC-ωPBE-D3(BJ)": 21.0, "CCSD(T)": 17.7, "ωB97M-V in C-PCM": 13.3}, "energy_without_thermal_terms_by_ωB97M-V_kJ_per_mol": 18.0}, "other_saddles_or_held_points": {"about": "These are the structures' own B3LYP-D4 energies, with no thermal terms, above the reactants' complex. None is on the paths above.", "list": [{"between": ["the products' complex", "an intermediate with the bond broken and a new group on the centre"], "is_a_saddle": true, "energy_kJ_per_mol": 114.7, "changing_bonds_ang": ["H–H 1.03", "O–H 1.24"]}, {"between": ["the reactants' complex", "an intermediate with the bond broken and a new group on the centre"], "is_a_saddle": true, "energy_kJ_per_mol": 121.4, "changing_bonds_ang": ["Ge–H 2.38"]}]}, "starts_in_the_search": 8921, "series": ["Ge–H, with H or SiH₃ on the centre, in which what changes is the number of SiH₃ groups on the centre", "MH–H with two M′H₃ groups, in which what changes is the elements M and M′", "GeH(SiH₃)₂–H with each etchant"], "structures_ang": {"the separate cluster": ["Si -1.481 -1.152 -0.720", "Ge -0.502 0.791 0.270", "Si 1.864 0.550 0.514", "H -1.223 -2.344 0.131", "H -2.951 -0.991 -0.875", "H -0.888 -1.396 -2.061", "H -0.806 2.025 -0.609", "H -1.141 1.042 1.655", "H 2.465 1.764 1.126", "H 2.170 -0.618 1.382", "H 2.494 0.328 -0.813"], "the reactants' complex": ["Si 0.560 1.630 2.334", "Ge -1.181 0.067 1.848", "Si -2.419 0.716 -0.096", "H -0.604 -1.352 1.664", "O 1.366 -0.824 -0.763", "N 0.459 -1.817 -1.244", "O -0.480 -0.579 -3.490", "O 2.407 -1.575 1.460", "O 1.226 1.338 -2.129", "H 1.436 1.826 1.152", "H -0.042 2.942 2.692", "H 1.392 1.173 3.478", "H -2.148 0.004 3.053", "H -1.545 1.425 -1.063", "H -3.516 1.638 0.300", "H -3.018 -0.464 -0.771", "H 0.992 -2.683 -1.382", "H -0.199 -2.032 -0.484", "H -0.003 0.252 -3.299", "H -0.218 -1.138 -2.693", "H 1.659 -1.683 2.065", "H 1.981 -1.268 0.577", "H 1.264 0.476 -1.563", "H 0.627 1.927 -1.647"], "saddle 1": ["Si -2.052 0.291 -0.604", "Ge 0.292 -0.166 -0.690", "Si 1.376 0.140 -2.797", "H 0.253 2.072 -0.799", "O 0.221 -2.069 -0.458", "N 1.555 -2.607 -0.502", "O -0.674 -1.966 2.214", "O -0.311 0.730 2.973", "O 0.198 2.781 1.382", "H -2.427 1.057 -1.821", "H -2.418 1.087 0.592", "H -2.843 -0.969 -0.590", "H 1.172 0.170 0.525", "H 1.573 -1.161 -3.490", "H 0.543 1.007 -3.670", "H 2.703 0.787 -2.623", "H 1.510 -3.386 -1.165", "H 1.709 -3.038 0.416", "H -0.363 -2.079 1.288", "H -0.531 -1.014 2.418", "H -1.035 1.005 3.555", "H -0.155 1.521 2.358", "H -0.521 3.431 1.387", "H 0.224 2.376 0.101"], "the products' complex": ["Si 2.334 -0.905 0.179", "Ge 0.052 -1.637 0.198", "Si -1.141 -1.490 2.262", "H 0.327 0.808 -3.316", "O -0.433 0.512 0.119", "N -1.688 0.794 -0.479", "O 0.375 -3.568 0.104", "O 1.119 2.594 -0.211", "O -1.527 3.507 -0.910", "H 2.581 0.123 1.225", "H 3.262 -2.041 0.440", "H 2.707 -0.313 -1.135", "H -0.754 -1.699 -1.120", "H -2.451 -0.807 2.074", "H -1.417 -2.808 2.901", "H -0.353 -0.684 3.235", "H -2.421 0.433 0.143", "H -1.761 0.227 -1.334", "H 0.382 0.558 -2.600", "H 0.905 -3.866 0.857", "H 1.635 2.435 -1.015", "H 0.546 1.767 -0.100", "H -1.715 2.528 -0.783", "H -0.566 3.532 -0.734"]}, "run_times": ["search by a learned potential (OrbMol-v2) plus a model of solvation (24 atoms): 1,094 s on 32 vCPUs (AMD EPYC).", "convergence of saddles, with the descents to their ends, by B3LYP-D4 in C-PCM water, in PySCF, 3 runs (24 atoms): 329 to 759 s each on 8 vCPUs (AMD EPYC, Intel Xeon).", "relaxation of the lowest candidates by B3LYP-D4 in C-PCM water, in PySCF, 2 runs (24 atoms): 440 to 449 s each on 8 vCPUs (Intel Xeon).", "vibrations by B3LYP-D4 in C-PCM water, in PySCF, 4 runs (14 to 24 atoms): 155 to 717 s each on 16 vCPUs (AMD EPYC, Intel Xeon).", "def2-TZVPD single points in PySCF, in four functionals in SMD water, and in ωB97M-V also in C-PCM and a vacuum, 10 runs (2 to 24 atoms): 5 to 865 s each on 4 vCPUs (AMD EPYC).", "search by a learned potential (OrbMol-v2) plus a model of solvation, 3 runs (11 to 14 atoms): 19 to 217 s each on 16 vCPUs (AMD EPYC, Intel Xeon).", "relaxation of the lowest candidates by B3LYP-D4 in C-PCM water, in PySCF, 5 runs (2 to 14 atoms): 12 to 147 s each on 4 vCPUs (AMD EPYC).", "vibrations by B3LYP-D4 in C-PCM water, in PySCF, 4 runs (2 to 13 atoms): 4 to 181 s each on 4 vCPUs (AMD EPYC).", "search by a learned potential (OrbMol-v2) plus a model of solvation, 2 runs (2 to 5 atoms): 13 to 72 s each on 4 vCPUs (AMD EPYC)."]}